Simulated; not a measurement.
{"formula": "Li2(OH)I", "space_group": "Pnma", "property": "point defect", "of": {"defect": "interstitial I"}, "method": {"name": "HSE06 supercell at one k-point, with the atoms held where r²SCAN left them after a search in PBEsol, and corrected for its size", "program": "VASP 6.6.1, with our DFT code for the band gap and the permittivities, and pydefect 0.10.1 for the correction"}, "notes": ["Charges from +1 to −1 were calculated, in a supercell of 80 atoms whose images lie 12.3 Å apart. There, at one mean-value k-point, away from Γ, VASP relaxed twelve defect structures with PBEsol, and then, with r²SCAN, the best at each charge that the defect held. A relaxation stops, often at its first step in the second functional, once it is predicted to gain under 4 meV more in the first or 8 meV in the second, and that gain is counted. One that runs out of steps may have up to 50 meV left. The size correction (after Kumagai and Oba) uses a static permittivity of 4.3 to 5.0 by axis.", "Each charge's spin was chosen at a k-point that splits degenerate levels, and in PBEsol unless another came close there, so a higher one may be the true one. Only its likeliest places were calculated, so a lower one may have been missed. Only the nearest neighbours are listed, so longer bonds may be left out.", "The remaining notes are on the crystal's structure and ground state.", "The gap in r²SCAN is typically 20 to 30% too narrow, by our tests.", "With spin–orbit coupling a gap in r²SCAN is usually too narrow, so it needn't be nearer the real one than the gap without."], "caution": "Some of these results are doubtful; see the notes after them.", "values": {"host_band_gap_eV": 5.45, "stable_charges": [1, 0, -1], "transition_levels": [{"charges": "+1/0", "above_valence_band_eV": 1.73, "below_conduction_band_eV": 3.72}, {"charges": "0/-1", "above_valence_band_eV": 1.96, "below_conduction_band_eV": 3.49}]}, "structure": {"cell": {"a": 10.335, "b": 5.556, "c": 6.664}, "sites": [["Li", "8d", 0.1095, 0.0004, 0.061], ["O", "4c", 0.4804, 0.25, 0.4177], ["H", "4c", 0.4499, 0.25, 0.2804], ["I", "4c", 0.3258, 0.25, 0.9154]], "relaxed_in": "r²SCAN", "starting_structure": "a calculated one from the Materials Project"}, "ground_state": {"method": "r²SCAN", "program": "our DFT code", "energy_above_hull_meV_per_atom": 0, "magnetic_order": "none"}, "notes_on_the_results": {"notes": ["VASP then ran HSE06 on three of the defect's structures and on the perfect cell, with the atoms held. Those are the states that were stable in r²SCAN or might become so, and the hybrid hasn't tested any other charge. The valence-band top is the perfect cell's highest level, moved by r²SCAN's step from its k-point to the true top, and the gap of 5.4 eV is HSE06's by our DFT code. These values leave out spin–orbit coupling, which narrows the ground state's gap by 0.24 eV.", "As the Fermi level rises through the gap, the defect's charge goes from +1 to 0, then −1. (+1/0) lies 1.73 eV above the valence-band top and 3.72 eV below the conduction-band bottom. (0/−1) lies 1.96 eV above the valence-band top and 3.49 eV below the conduction-band bottom.", "Counting from the valence-band top, the study from r²SCAN's energies, in the same gap, has (+1/0) at 1.66 eV; (0/−1) at 1.97 eV.", "At a charge of −1, it has 4 Li at 2.79 to 2.94 Å, 1 H at 3.07 Å and 1 O at 3.41 Å, and 2 I atoms have moved 1.0 Å away from it. At a charge of 0, with one unpaired electron and 97% of the atoms' spin on three I, it has 4 Li at 2.93 to 3.07 Å, 2 H at 3.03 to 3.43 Å, 2 I at 3.36 to 3.38 Å and 2 O at 3.39 to 3.55 Å. At a charge of +1, it has 2 H at 2.53 to 2.68 Å, 2 I at 2.91 to 2.97 Å and 1 Li at 3.37 Å, and one I atom has moved 1.0 Å away from it.", "The charge 0 is stable by only 0.11 eV, which is within this method's error, so it may not be stable at all. HSE06 often makes so wide a gap too narrow, by a few tenths of an eV or, in the widest, by over 2 eV, so levels may lie further from one edge or both than is given, and one just inside the true gap may be missed.", "The remaining notes are on the crystal's structure and ground state.", "The competing phase LiI in space group P6_3mc has its ions in tetrahedra, and isn't the usual form, which is rock salt."], "on_the_method": {"known_error": "This sort of defect wasn't checked systematically, but donors' levels deeper than 0.1 eV were 0.3 eV from measured ones on average, and anion vacancies' 0.5 eV."}}, "run_times": {"this_property": ["Our DFT code, r²SCAN single point (20 atoms, 24 k-points): 11 s on 4 vCPUs (AMD EPYC).", "Our DFT code, HSE06 single point with band energies (20 atoms, 18 k-points, bands at 2 k-points): 52 s on 16 vCPUs (AMD EPYC).", "Our DFT code, r²SCAN single point with band energies (20 atoms, 64 k-points, bands at 4 k-points): 17 s on 4 vCPUs (AMD EPYC).", "Our DFT code, r²SCAN DFPT Γ-point phonons, permittivity and Born charges with their ground state (20 atoms, 24 k-points, further k-points of its own for the field's response): 28 s on 16 vCPUs (AMD EPYC).", "pydefect, finite-size charge corrections, 14 runs: 2 to 3 s each on 4 vCPUs, summing to 32 s.", "Its runs, timed or not, include those on the perfect crystal, and the semilocal search for the defect's structures."]}}